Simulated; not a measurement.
{"formula": "Cs2KIrCl6", "space_group": "Fm-3m", "property": "Mössbauer parameters", "of": {"nucleus": "193Ir"}, "method": {"name": "r²SCAN+rVV10", "program": "dft", "known_error": "In our tests its isomer shifts missed 7 measured ones by 0.12 mm/s on average, of a range of 2.5, but none was in an alloy."}, "notes": ["The parameters are for atoms at rest. They are calculated with harder PAW data than usual. Velocities are for the γ ray of 73 keV.", "The isomer shift is against Ir metal, from the density at the nucleus by a straight line that is fitted to the measured shifts of 7 sites. So few sites make the known error itself unsure, and five of them are complex ions, which we calculated in salts of our own choice.", "The values leave out spin–orbit coupling.", "The remaining notes are on the crystal's structure and ground state.", "In our tests on compounds of Rh, Ir, Pd, Pt or Au with oxygen or a halogen, the gap in r²SCAN+rVV10 was typically 30 to 50% narrower than HSE06's, which may itself be too wide.", "With spin–orbit coupling a gap in r²SCAN+rVV10 is usually too narrow, so it needn't be nearer the real one than the gap without."], "values": {"sites": {"Ir": {"isomer_shift_mm_per_s": -2.03, "quadrupole_splitting_mm_per_s": 0}}}, "structure": {"cell": {"a": 10.533}, "sites": [["Cs", "8c", 0.25, 0.25, 0.25], ["K", "4a", 0, 0, 0], ["Ir", "4b", 0.5, 0.5, 0.5], ["Cl", "24e", 0.2768, 0, 0]], "relaxed_in": "r²SCAN+rVV10", "starting_structure": "a calculated one from the Open Quantum Materials Database"}, "ground_state": {"method": "r²SCAN+rVV10", "program": "dft", "energy_above_hull_meV_per_atom": 0, "magnetic_order": "none"}, "notes_on_the_results": {"notes": ["By Löwdin's projections, Ir's d orbitals hold 7.64 electrons. These counts move charge from anions to cations, so they compare only between sites with like neighbours, and to about 0.03 electron."]}, "run_times": {"this_property": ["r²SCAN+rVV10 single point with electric field gradients (10 atoms, 5×5×5 k-mesh, 800 eV cutoff): 50 s on 4 vCPUs (Intel Xeon).", "r²SCAN+rVV10 single point (10 atoms, 5×5×5 k-mesh): 18 s on 4 vCPUs (Intel Xeon).", "Together these used 4.5 vCPU-minutes."]}}